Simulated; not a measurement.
{"formula": "Li9Al4Sn5", "space_group": "P-3m1", "property": "orbital make-up of the electronic states", "method": {"name": "r²SCAN, with Löwdin's projections of the states", "program": "our DFT code", "known_error": "In our tests on 61 crystals, our DFT code and VASP agreed within 0.05 eV on a centre and 1 point on a share nine times in ten, but another choice of orbitals often changes a share by 10 to 60% of itself, and typically moves a centre by 0.1 eV, or by 0.3 for an early metal's d and 0.7 for a metal's p."}, "notes": ["Our DFT code projects the states on free atoms' orbitals, made orthogonal by Löwdin's method, and our own script averages over energy, so counts and shares are approximate.", "A shell's centre is the mean energy of the middle 80% of its filled states, over all its element's atoms, and its marks are the means around their 10% and 90% points. Its count includes its share of the bonds, so a formally empty shell has one too.", "Energies are from the Fermi level, and states are counted down to −17 eV. A shell may have gaps between its marks, so its centre is a mean and needn't be a level. Weight in a distant band can pull a mark far out, and the centre too.", "Densities of states are of both spins, and are converged to about 5%, except beside narrow peaks and in dips. Those at the Fermi level are averaged over about 0.1 eV, so beside a steep edge they take in its tail.", "The rest of the states lies in shells that aren't named, such as most elements' outer s, or in no orbital, as between the atoms. Most metals' empty p shells aren't projected on, so their neighbours' counts and shares take in part of that weight.", "These states are calculated without spin–orbit coupling, which would split Sn 5p."], "values": {"filled_shells": {"Al 3p": {"electrons_per_atom": 2.3, "centre_eV": -3.81, "lower_mark_eV": -8.5, "upper_mark_eV": -1.0}, "Sn 5s": {"electrons_per_atom": 1.4, "centre_eV": -7.62, "lower_mark_eV": -9.5, "upper_mark_eV": -2.4}, "Sn 5p": {"electrons_per_atom": 3.3, "centre_eV": -2.94, "lower_mark_eV": -5.8, "upper_mark_eV": -0.9}}, "states_at_the_fermi_level_per_eV_per_atom": 0.2, "mean_states_per_eV_per_atom_in_ranges_from_the_fermi_level": {"−1.5 to 0 eV": 0.26, "−0.3 to 0 eV": 0.22, "0 to 0.3 eV": 0.21, "0 to 1.5 eV": 0.34}, "shares_at_the_fermi_level_percent": {"Sn 5p": 31, "Al 3p": 23, "Sn 5s": 11, "the rest": 36}, "states_at_the_fermi_level_per_eV_per_atom_of_its_element": {"Al 3p": 0.2, "Sn 5s": 0.078, "Sn 5p": 0.22}}, "structure": {"cell": {"a": 4.646, "c": 18.578}, "sites": [["Li", "1a", 0, 0, 0], ["Li", "2c", 0, 0, 0.1627], ["Li", "2d", "1/3", "2/3", 0.2334], ["Li", "2d", "1/3", "2/3", 0.4112], ["Li", "2d", "1/3", "2/3", 0.5548], ["Al", "2c", 0, 0, 0.3421], ["Al", "2d", "1/3", "2/3", 0.0612], ["Sn", "1b", 0, 0, 0.5], ["Sn", "2d", "1/3", "2/3", 0.7142], ["Sn", "2d", "1/3", "2/3", 0.9067]], "relaxed_in": "r²SCAN", "starting_structure": "a calculated one from the Open Quantum Materials Database"}, "ground_state": {"method": "r²SCAN", "program": "our DFT code", "energy_above_hull_meV_per_atom": 112, "magnetic_order": "none"}, "notes_on_the_results": {"notes": ["Within 1.5 eV of the Fermi level the density of states, per eV and atom and averaged over about 0.1 eV, is highest (0.42) at +0.90 eV. Within 1.5 eV of the Fermi level it is lowest (0.20) at the Fermi level."]}, "run_times": {"this_property": ["Our DFT code, r²SCAN single point with density of states (18 atoms, 243 k-points, 1,024-point k-mesh for the density of states): 23 s on 16 vCPUs (AMD EPYC)."]}}